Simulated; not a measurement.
{"formula": "Ti2FePtSb2", "space_group": "I-42d", "property": "Seebeck coefficient against doping and temperature", "of": {"carriers": "holes"}, "method": {"name": "Boltzmann equation at a constant relaxation time, on HSE06's bands with spin–orbit coupling", "program": "The DFT code and BoltzTraP2 26.3.1", "known_error": "In our tests on 16 doped crystals with gaps under 1 eV in r²SCAN, it missed 66 measured coefficients by 20 μV/K in the median, and nine in ten by under 70. Our tests had bands that were fitted to HSE06's levels at fewer k-points."}, "notes": ["In an intermetallic compound of a transition metal, HSE06 can make the gap far too wide.", "Each mass is that of one parabolic band with as many holes and the same conductivity or Seebeck coefficient.", "The values without an axis are for grains of all orientations side by side.", "While one sign of carrier conducts, the coefficient depends on how the relaxation time changes with energy, and not on its length. The second set of values has scattering in proportion to the density of states, which in doped crystals missed measurements by more, nearly always falling short, and sometimes had the wrong sign.", "Doping only moves the Fermi level in the static crystal's bands, which is crude at 10²¹ per cm³. Phonon drag and polarons are left out, and whether the crystal can be so doped or so heated isn't calculated."], "caution": "Some of these results are doubtful; see the notes after them.", "values": {"net_doping_per_cm3": [1e+18, 1e+19, 1e+20, 1e+21], "seebeck_coefficient_microvolt_per_K": {"300 K": [592, 402, 248, 127], "600 K": [769, 571, 377, 200], "900 K": [824, 630, 433, 242]}, "seebeck_coefficient_with_scattering_by_density_of_states_microvolt_per_K": {"300 K": [424, 230, 64, 32], "600 K": [593, 396, 206, 79], "900 K": [690, 494, 300, 137]}, "seebeck_coefficient_by_axis_microvolt_per_K": {"a": {"300 K": [620, 429, 270, 132], "600 K": [780, 582, 387, 204], "900 K": [828, 634, 436, 243]}, "c": {"300 K": [538, 346, 193, 102], "600 K": [732, 534, 343, 186], "900 K": [810, 616, 420, 236]}}, "conductivity_over_relaxation_time_1e18_per_ohm_m_s": {"300 K": [0.023, 0.22, 1.9, 15], "600 K": [0.015, 0.15, 1.5, 13], "900 K": [0.012, 0.12, 1.2, 12]}, "conductivity_over_relaxation_time_by_axis_1e18_per_ohm_m_s": {"a": {"300 K": [0.023, 0.22, 2.1, 18], "600 K": [0.017, 0.17, 1.7, 16], "900 K": [0.015, 0.15, 1.5, 14]}, "c": {"300 K": [0.023, 0.22, 1.7, 8.4], "600 K": [0.0099, 0.098, 0.94, 7.4], "900 K": [0.0073, 0.072, 0.71, 6.5]}}, "undoped_seebeck_coefficient_microvolt_per_K": {"900 K": 247}, "undoped_seebeck_coefficient_with_scattering_by_density_of_states_microvolt_per_K": {"900 K": 544}, "undoped_seebeck_coefficient_by_axis_microvolt_per_K": {"a": {"900 K": 254}, "c": {"900 K": 222}}, "undoped_conductivity_over_relaxation_time_1e18_per_ohm_m_s": {"900 K": 0.0011}, "undoped_conductivity_over_relaxation_time_by_axis_1e18_per_ohm_m_s": {"a": {"900 K": 0.0013}, "c": {"900 K": 0.00066}}, "undoped_carriers_of_each_sign_per_cm3": {"900 K": 5.5e+16}, "fermi_level_below_the_valence_band_top_eV": {"300 K": [-0.09, -0.03, 0.04, 0.12], "600 K": [-0.29, -0.17, -0.05, 0.09], "900 K": [-0.52, -0.34, -0.16, 0.03]}, "conductivity_mass_in_electron_masses": {"300 K": [1.2, 1.3, 1.5, 1.9], "600 K": [1.9, 1.9, 1.9, 2.1], "900 K": [2.3, 2.3, 2.3, 2.4]}, "seebeck_mass_in_electron_masses": {"300 K": [2.2, 2.3, 3.1, 4.8], "600 K": [4.2, 4.2, 4.4, 4.8], "900 K": [4.5, 4.5, 4.5, 4.6]}, "highest_power_factor_over_relaxation_time_1e10_W_per_m_K2_s": {"300 K": 24, "600 K": 53, "900 K": 68}, "doping_at_that_power_factor_per_cm3": {"300 K": 1e+21, "600 K": 1e+21, "900 K": 1e+21}, "seebeck_coefficient_at_that_power_factor_microvolt_per_K": {"300 K": 127, "600 K": 200, "900 K": 242}, "gap_of_these_bands_eV": 1.55}, "structure": {"cell": {"a": 6.056, "c": 11.966}, "sites": [["Ti", "8d", 0.2374, 0.25, 0.125], ["Fe", "4a", 0, 0, 0], ["Pt", "4b", 0, 0, 0.5], ["Sb", "8d", 0.769, 0.25, 0.125]], "relaxed_in": "r²SCAN", "starting_structure": "a calculated one from the Open Quantum Materials Database"}, "ground_state": {"method": "r²SCAN", "program": "dft", "energy_above_hull_meV_per_atom": 0, "magnetic_order": "none"}, "notes_on_the_results": {"notes": ["HSE06's levels were calculated at every k-point. A rough fit to them, from r²SCAN's bands, served only to choose the first of those k-points.", "The bands have a gap of 1.55 eV, against a gap of 1.00 eV in r²SCAN with spin–orbit coupling.", "Within 0.3 eV of their top, the valence bands have maxima at Γ (one valley), at the zone-boundary point k = (0.5, 0.5, 0) (2 valleys, shared by 2 bands, 0.07 eV lower), at Γ (one valley, 0.15 eV lower), at the zone-boundary point k = (0.5, 0.5, 0.5) (2 valleys, 0.17 eV lower) and further off at other points. Here k is in the reciprocal axes of the conventional cell. Valleys with a barrier of under 15 meV between them count as one. Where two bands cross, the interpolation can make the crossing look like a valley.", "The sums count the calculated bands' states within 1.2 eV of the band edges, with BoltzTraP2's limit on the Fermi function's argument (fd._FD_XMAX) set to 60. For the second set, our script finds the mean squared velocity at each energy in bins of 0.005 meV, on up to eight randomly shifted k-meshes.", "BoltzTraP2 interpolated the bands from 124 k-points that symmetry leaves distinct, and misses further points near the edges by about 3 meV. As a check, the sums were repeated with those further points in the interpolation, with other random shifts. That changes the given tables of Seebeck coefficients and conductivities by 5% or less, with a coefficient's size taken as at least 86 μV/K and at most 500.", "The undoped values hang on the gap, and the coefficient above all on the assumption that electrons and holes have the same relaxation time. At 900 K they hold only for a perfect crystal, since a real one's defects can outnumber so few carriers. At 300 and 600 K so few carriers cross the gap that they aren't given.", "The highest power factor is sought among the dopings of 10¹⁷ to 10²¹ per cm³ that give the coefficient the carriers' own sign, and leave the Fermi level within 0.5 eV of the gap. At 300, 600 and 900 K it is still rising at one of those limits.", "The remaining notes are on the crystal's structure and ground state.", "Without spin–orbit coupling, a narrow gap in r²SCAN of a compound of Sb, Te, Hg or Tl can be too wide as well as too narrow."]}, "run_times": {"this_property": ["r²SCAN+SOC single point with band energies, 7 runs (12 atoms, 75 k-points): from 17 s (bands at 5 k-points) to 37 s (bands at 54 k-points) on 16 vCPUs, summing to 2.7 min.", "Gaussian-process model of a hybrid's correction to the bands, 5 runs: 1 to 5 s each on 4 vCPUs (Intel Xeon), summing to 15 s.", "HSE06+SOC single point with band energies, 5 runs (12 atoms, 16 k-points, light settings): from 3.0 min (bands at 12 k-points) to 4.2 min (bands at 9 k-points) on 16 vCPUs, summing to 18 min.", "HSE06+SOC single point with band energies, 4 runs (12 atoms, 16 k-points, light settings): from 4.9 min (bands at 9 k-points) to 41 min (bands at 83 k-points) on 16 vCPUs (Intel Xeon), summing to 91 min.", "BoltzTraP2, band interpolation and Boltzmann transport, 2 runs (12 atoms, 40 bands): 68 s (124 irreducible k-points) and 96 s (156 irreducible k-points) on 4 vCPUs (AMD EPYC).", "BoltzTraP2, band interpolation and search for valleys (12 atoms, 40 bands, 124 irreducible k-points): 7 s on 4 vCPUs (AMD EPYC).", "Together these used 30 vCPU-hours."]}}